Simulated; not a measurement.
{"formula": "CoRuF6", "space_group": "P1", "property": "band gap", "method": {"name": "HSE06, without phonons or spin–orbit coupling", "program": "dft", "known_error": "In our tests on 44 magnetic insulators of 3d metals, HSE06 missed the measured gap, mostly an edge of absorption, by 0.7 eV on average, and was usually too wide."}, "notes": ["Whether the gap is direct is judged in the zone of the magnetic cell, which is twice as large as the crystal's primitive cell and folds its bands.", "An atomic sphere holds only a third to three quarters of a 4d or 5d ion's spin.", "The remaining notes are on the crystal's structure and ground state.", "The crystal's structure is within 0.1 Å of space group P312.", "r²SCAN+U can choose the wrong magnetic order, or give one to a crystal that really has none.", "With a U, an order of the d orbitals can distort a crystal far more than it really does."], "caution": "The crystal's structure or ground state is in some doubt; see the notes after the results.", "structure": {"cell": {"a": 4.699, "b": 4.843, "c": 4.854, "alpha": 60.75, "beta": 89.93, "gamma": 89.73}, "sites": [["Co", "1a", 0, 0, 0], ["Ru", "1a", 0.4993, 0.3308, 0.3415], ["F", "1a", 0.2523, 0.3325, 0.6611], ["F", "1a", 0.2554, 0.6562, 0.0231], ["F", "1a", 0.2595, 0.0184, 0.3361], ["F", "1a", 0.7422, 0.3229, 0.0209], ["F", "1a", 0.7423, 0.646, 0.3339], ["F", "1a", 0.7465, 0.01, 0.6603]], "relaxed_in": "r²SCAN+U (U = 2.3 eV on Co)", "starting_structure": "a calculated one from the Alexandria database"}, "values": {"band_gap_eV": 2.48, "gap_type": "indirect, but nearly direct", "least_direct_gap_eV": 2.49, "sizes_of_the_largest_moments_within_atomic_spheres_μB": {"Co": 2.64, "Ru": 1.21}}, "ground_state": {"method": "r²SCAN+U", "program": "dft", "energy_above_hull_meV_per_atom": 8, "band_gap_eV": 0.72, "magnetic_order": "antiferromagnetic"}, "notes_on_the_results": {"notes": ["The remaining notes are on the crystal's structure and ground state.", "The crystal's relaxation began in space group P312 with 8 atoms in the primitive cell, and didn't keep that symmetry.", "The crystal lies 8 meV per atom above another structure of this formula, one from OQMD in space group P-1.", "The ground state leaves out spin–orbit coupling, which is strong on Ru, and can change or remove the moments, and with them the order and any gap."]}, "run_times": {"this_property": ["HSE06 single point with band energies (16 atoms, 45 k-points, bands at 8 k-points, spin-polarised): 2.3 min on 16 vCPUs (AMD EPYC)."]}}